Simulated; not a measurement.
{"film": "amorphous InGaZnO₄ of low density (5.24 g/cm³)", "defect": "one added H", "method": "Plane-wave PAW DFT in VASP 6.6.1, with the potentials In_d, Ga_d_GW, Zn, O and H, at 450 eV, in a periodic amorphous cell of about 72 metal atoms, made self-consistent at the one k-point (¼, ¼, ¼). Each run begins with a rough one in PBEsol, which in a charged cell gives a BRMIX warning, as it starts from neutral atoms. Every run is a single point at a structure that r²SCAN relaxed in our DFT code, in a cell that a learned potential had quenched. A defect's structure is a minimum from a search about one site. It needn't be the lowest there, nor its charge the stable one. The cell has one defect for about 100 O, and a uniform background cancels any charge. Its O are matched to the perfect film's by the least movement, which also names any vacant site, and a distance from the defect is from the nearest of that site and its H. r²SCAN and LAK are meta-GGAs, and HSE06 is a screened hybrid. A shift is a core electron's binding energy, as XPS sees it, less its element's mean in the perfect cell. An initial-state shift has no hole, and is that of the depth of r²SCAN's 1s level, for the metals too. A shift with the hole comes from the cost in total energy of taking an electron from one atom's O 1s, In 3d, Ga 2p or Zn 2p shell and out of the cell, while the valence electrons relax, without spin, and the atoms and the other core electrons are held. That cost less the 1s level's depth is set against its mean over eight O, or two atoms of that metal, drawn at random from the perfect cell, and the difference is added to the initial-state shift. A defect's cell is aligned with the perfect one on the levels of the half of the atoms that lie furthest from the defect. The atoms described are any hydroxyl's O, the nearest metal to any H on metal and, where electrons are trapped, the nearby metal or pair of metals whose spheres gain most s electrons in r²SCAN. Beside an H, those must also match the metals that hold the electrons in our DFT code. If that leaves no O or no metal, the most changed one is added, which is that within 4 Å whose 1s level the defect moves most, up or down. In, Ga and Zn count as bonded to O within 2.65, 2.35 and 2.5 Å, and to H within 2.45, 2.2 and 2.25, and H to O within 1.3.", "film's_making": "The film is modelled by 8 cubic, periodic and stoichiometric cells of 168 atoms, with no surface and no hydrogen of their own. A learned potential cooled each from a melt, at 10 K/ps from 1,900 to 700 K, in a swollen box that it then released, which left it less dense, with wider voids. r²SCAN relaxed the cells to zero pressure, though a cube keeps a shear stress of about 1 GPa, and aged them: it put a vacancy (neutral, and +2) or a proton at each O, or a hydride beside each metal atom, relaxed, undid that and relaxed again, and kept any form that was over 0.04 eV lower with no O–O or metal–metal bond. A wider search can still find lower ones. A sputtered or ALD film isn't made so, and its structure may differ.", "known_errors": "An initial-state shift can have the wrong sign beside a defect: in our first 450 or so defects, r²SCAN's hole added 0.4 to 1.0 eV at a hydroxyl, and took 0.3 to 1.0 eV from a metal with trapped electrons, 0.2 ± 0.1 from a hydride's metal and 0.1 ± 0.2 from an O beside a vacancy. Beside a charged defect that was alone, with no free carriers, the shifts would be roughly 0.2 eV higher for each positive charge and lower for each negative one, which can be 100% of them, and that isn't added. The few drawn atoms leave the zero of the shifts with a hole unsure by about 0.04 eV, or 8% of a shift of 0.5 eV. In five defects' cells, a cutoff of 600 eV or four k-points moved r²SCAN's shifts by at most 0.01 eV, or 2% of their mean size. Between gases, such shifts were within about 5% of those of PySCF with all electrons, though each metal had only two or three gases. No larger cell was tried, and no second code has repeated a film.", "lab_check": "Against hydroxyls' measured O 1s shifts in eight crystalline hydroxides and oxyhydroxides, r²SCAN's were 14% (0.16 eV) off on average, mostly too small, which passes our bar of 25%. LAK's and HSE06's were 12% off. In amorphous InGaZnO₄, ZnGa₂O₄ and ZnAl₂O₄, seven separations of O 1s from a metal's line, less the same in that metal's own oxide, were 92% (0.23 eV) off in r²SCAN, which misses that bar, though the sources themselves scatter by 0.1 to 0.3 eV. The shifts of metal–metal bonds in GaSe and InSe had the right sign and were 33% too small, but are too few for a test. No shift at a vacancy or a hydride was checked.", "series": "XPS shifts: added H atoms in amorphous InGaZnO₄ of low density (5.24 g/cm³)", "cell": {"name": "cell 5, site 98", "atoms_with_no_defect": "In24 Ga24 Zn24 O96", "side_Å": 13.19, "film's_density_g/cm³": 5.24}, "charge": "+1", "hydrogen_is": "a hydroxyl", "atoms_within_4_Å_of_the_defect_or_described_below,_by_their_numbers_in_this_cell,_xyz_in_Å": "H 168: 0.00 0.00 0.00; O 159: -0.24 -0.86 0.38; O 160: 1.75 0.18 -1.41; Ga 46: 1.10 -2.14 0.06; In 0: -2.26 -1.23 -0.35; Zn 60: 0.58 -1.04 -2.46; O 88: -2.73 0.71 0.40; Ga 47: 2.86 0.27 0.07; O 105: -1.37 -1.20 -2.27; O 134: 2.70 -1.54 0.64; O 128: -0.82 2.31 -2.08; Zn 71: -2.20 1.01 2.39; Zn 59: -2.54 1.99 -1.12; O 161: 1.02 -2.81 -1.68; O 79: 2.93 1.55 1.35; O 74: 0.40 3.55 0.41; O 167: 0.57 -3.41 1.23; Ga 29: 0.35 3.55 -1.43; O 132: -1.04 2.52 2.72; O 111: 2.13 2.96 -1.60", "atoms": [{"line": "O 1s of atom 159", "is": "a hydroxyl's O", "neighbours_(and_how_many_O_each_metal_has)": "Ga at 1.88 Å (4 O), In at 2.18 Å (6 O); H at 0.969 Å", "from_the_defect_Å": 0.97, "in_the_perfect_film": "Ga at 1.80 Å (4 O), In at 2.06 Å (5 O), Zn at 2.19 Å (5 O)", "moved_from_there_Å": 0.47, "initial-state_shift_in_r²SCAN_eV": 1.19, "of_which_the_change_from_the_perfect_film_eV": 1.89, "shift_with_the_hole_eV": {"r²SCAN": 2.11, "LAK": 2.27, "HSE06": 2.2}}, {"line": "Ga 2p of atom 46", "is": "the most changed metal within 4 Å", "neighbours": "O at 1.81, 1.81, 1.86 and 1.88 Å; nearest metal Zn at 2.79 Å", "from_the_defect_Å": 2.4, "in_the_perfect_film": "O at 1.80, 1.82, 1.83 and 1.90 Å; nearest metal Zn at 2.63 Å", "moved_from_there_Å": 0.06, "initial-state_shift_in_r²SCAN_eV": 0.41, "of_which_the_change_from_the_perfect_film_eV": 0.66, "shift_with_the_hole_eV": {"r²SCAN": 0.47, "LAK": 0.5, "HSE06": 0.47}}], "other_atoms_within_4_Å": {"columns": "the atom (and its neighbours), its distance from the defect in Å, its initial-state shift in r²SCAN, and the change in that from the perfect film, in eV", "rows": ["O 160 (InGaZn) 2.25 0.24 0.41", "In 0 (6 O, was 5 O) 2.60 0.19 0.33", "Zn 60 (4 O, was 5 O) 2.73 0.36 0.40", "O 88 (In2Zn2) 2.85 -0.12 0.08", "Ga 47 (4 O) 2.87 0.23 0.20", "O 105 (InGaZn, was In2GaZn) 2.91 0.31 0.26", "O 134 (Ga2Zn) 3.17 0.26 0.21", "O 128 (GaZn2) 3.21 0.05 -0.02", "Zn 71 (4 O) 3.40 -0.16 -0.01", "Zn 59 (5 O) 3.42 -0.23 -0.03", "O 161 (InGaZn2) 3.43 0.61 0.56", "O 79 (In2Ga) 3.58 0.00 0.02", "O 74 (InGa2) 3.60 0.27 0.03", "O 167 (InGa2) 3.67 0.55 0.12", "Ga 29 (4 O) 3.85 0.05 0.01", "O 132 (Ga2Zn) 3.85 -0.06 0.01", "O 111 (InGa2) 3.98 0.25 0.05"]}, "initial-state_shifts_in_r²SCAN_of_the_cell's_95_O_other_than_a_hydroxyl's": {"mean_change_from_the_perfect_film_of_the_11_within_4_Å_eV": 0.16, "greatest_eV": {"here": 1.05, "at_the_same_sites_in_the_perfect_film": 1.01}, "number_over_+0.8_eV": {"here": 2, "at_the_same_sites_in_the_perfect_film": 1}}, "rough_addition_to_the_shifts_beside_the_defect_if_it_were_alone,_with_no_background_or_free_carriers,_as_a_point_charge_in_the_film's_calculated_static_permittivity_eV": 0.25, "mean_seconds_for_one_hole_on_16_vCPUs,_with_the_last_two_starting_from_r²SCAN's_orbitals": {"the start in PBEsol": 1012, "r²SCAN": 830, "LAK": 1045, "HSE06": 3869}, "run_times": ["r²SCAN ground state, with core levels and field gradients, in VASP, 2 runs (168 to 169 atoms): 654 to 764 s each on 16 vCPUs (Intel Xeon).", "single points with a core hole in r²SCAN, then LAK, then HSE06, in VASP, 2 runs (169 atoms): 4,993 to 8,524 s each on 16 vCPUs (AMD EPYC).", "LAK ground state, with core levels and field gradients, in VASP (169 atoms): 719 s on 16 vCPUs (AMD EPYC).", "HSE06 ground state, with core levels and field gradients, in VASP (169 atoms): 3,527 s on 16 vCPUs (AMD EPYC)."]}